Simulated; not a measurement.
{"formula": "CsNaMg2Sb2", "space_group": "P4mm", "property": "spin–orbit splittings at the band edges", "method": {"name": "r²SCAN with spin–orbit coupling", "program": "dft", "known_error": "In our tests on 11 semiconductors with no atom heavier than tellurium, r²SCAN's split-off energies were typically 5% under the measured ones (in Carrier and Wei, arXiv:cond-mat/0403409), while its gaps are usually too narrow, and its spin splittings have had only one test against measurement (Sakano et al., arXiv:1205.3005)."}, "notes": ["The bands, and so the gap, were made self-consistent with spin–orbit coupling, with no atom moved.", "The remaining notes are on the crystal's structure and ground state.", "The gap in r²SCAN+rVV10 is typically 20 to 30% too narrow, by our tests.", "With spin–orbit coupling a gap in r²SCAN+rVV10 is usually too narrow, so it needn't be nearer the real one than the gap without."], "structure": {"cell": {"a": 4.727, "c": 9.102}, "sites": [["Cs", "1a", 0, 0, 0], ["Na", "1b", 0.5, 0.5, 0.3539], ["Mg", "2c", 0.5, 0, 0.6214], ["Sb", "1a", 0, 0, 0.4273], ["Sb", "1b", 0.5, 0.5, 0.7978]], "relaxed_in": "r²SCAN+rVV10", "starting_structure": "a calculated one from the Open Quantum Materials Database"}, "values": {"r²SCAN_gap_without_the_coupling_eV": 1.31, "r²SCAN_gap_with_the_coupling_eV": 1.12, "valence_top_at": "Z", "conduction_bottom_at": "Γ", "valence_spin_splitting_meV": 0, "valence_spin_splitting_coefficient_α_eV_Å": "under 0.05", "conduction_spin_splitting_meV": 0, "conduction_spin_splitting_coefficient_α_eV_Å": 0.11}, "ground_state": {"method": "r²SCAN+rVV10", "program": "dft", "energy_above_hull_meV_per_atom": 36, "magnetic_order": "none"}, "notes_on_the_results": {"notes": ["Without the coupling, neither edge is a threefold level that lies clear of the other bands, so no split-off energy is given.", "Spins at the valence edge: the band's two branches lie within 1 meV of each other. Near Z they have no splitting that is linear in k, or one with a coefficient under 0.05 eV Å.", "Spins at the conduction edge: the band's two branches lie within 1 meV of each other. Near Γ they part by 2αk, with a linear coefficient α of 0.11 eV Å across [0 0 1] and next to nothing along it. The spins circle round the point at right angles to k, in Rashba's pattern. Their component along any one axis makes up at most 50% of their squared length, with each direction of k weighted by its splitting squared. Rashba's pattern makes up 100% of the spins' squared length, with the same weights."]}, "run_times": {"this_property": ["r²SCAN single point, 2 runs (6 atoms): 8 s (75 k-points) and 15 s (192 k-points) on 4 vCPUs (Intel Xeon).", "r²SCAN single point with band energies, 2 runs (6 atoms, 75 k-points): 10 s (bands at 12 k-points) and 20 s (bands at 59 k-points) on 4 vCPUs (Intel Xeon).", "r²SCAN+SOC single point with band energies (6 atoms, 75 k-points, with a search for the band edges over many further k-points): 26 s on 16 vCPUs (Intel Xeon).", "Together these used 10 vCPU-minutes."]}}